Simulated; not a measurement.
{"formula": "Ba5Mg19Si12", "space_group": "P-62m", "property": "relaxed structure and formation energy", "method": {"name": "r²SCAN", "program": "dft", "known_error": "On alloys and other crystals with few anions or none in our tests, it missed measured formation enthalpies by 0.05 eV per atom and volumes by 1.5% on average. Its competing phases and elements may have used any of our builds. Put on one zero, their energies agreed within 0.13 meV per atom in nine of ten, but about one magnetic run in fifty ended in another state."}, "notes": ["A learned potential took the relaxation's first steps, and DFT finished it. No distortion of lower symmetry was looked for, except any that an order of spins or orbitals brings, so the crystal may be unstable against one.", "The hull is built from a list of measured and predicted phases of these elements, in the same method. Most of those were relaxed by a learned potential and then loosely by DFT, which in a few left the potential's cell as it was.", "A label such as Ba1 counts that element's sites, in the structure's order.", "The formation energy is relative to bcc Ba, hcp Mg and diamond Si.", "Our list of phases has no other structure of this formula, so none was compared."], "caution": "Some of these results are doubtful; see the notes after them.", "structure": {"cell": {"a": 14.66, "c": 4.478}, "sites": [["Ba", "2c", "1/3", "2/3", 0], ["Ba", "3g", 0.1898, 0, 0.5], ["Mg", "1a", 0, 0, 0], ["Mg", "3f", 0.5583, 0, 0], ["Mg", "3g", 0.7191, 0, 0.5], ["Mg", "6j", 0.1753, 0.8002, 0], ["Mg", "6k", 0.1233, 0.485, 0.5], ["Si", "3f", 0.3717, 0, 0], ["Si", "3f", 0.8233, 0, 0], ["Si", "6k", 0.1673, 0.6897, 0.5]], "relaxed_in": "r²SCAN", "before_relaxation": {"source": "a guess, made by putting other elements into another crystal's structure, and relaxing or resizing it with learned potentials", "space_group": "P-62m", "cell": {"a": 14.66, "c": 4.474}, "sites": [["Ba", "2c", "1/3", "2/3", 0], ["Ba", "3g", 0.1895, 0, 0.5], ["Mg", "1a", 0, 0, 0], ["Mg", "3f", 0.5588, 0, 0], ["Mg", "3g", 0.7197, 0, 0.5], ["Mg", "6j", 0.1753, 0.8001, 0], ["Mg", "6k", 0.1234, 0.485, 0.5], ["Si", "3f", 0.3715, 0, 0], ["Si", "3f", 0.8226, 0, 0], ["Si", "6k", 0.1671, 0.6899, 0.5]]}}, "values": {"formation_energy_eV_per_atom": -0.332, "energy_above_hull_meV_per_atom": 0, "cohesive_energy_eV_per_atom": 3.07, "band_gap_eV": 0.0, "states_at_fermi_level_per_eV_per_atom": 0.03, "unenhanced_sommerfeld_coefficient_mJ_per_K2_per_mol_of_atoms": 0.08, "density_g_per_cm3": 2.96, "volume_Å3_per_atom": 23.15, "magnetic_order": "none", "dimensions_of_bonding": 3, "is_polar": false, "nearest_neighbours_Å": {"Mg–Si": 2.59, "Ba–Si": 3.45}, "neighbours": {"Ba1": "6 Si at 3.45 Å and 9 Mg (6 at 3.66 and 3 at 3.71 Å)", "Ba2": "6 Si (2 at 3.48 and 4 at 3.50 Å) and 10 Mg at 3.57 to 3.76 Å", "Mg1": "3 Si at 2.59 Å and 6 Ba at 3.57 Å", "Mg2": "5 Si (1 at 2.74 and 4 at 3.16 Å) and 8 Mg (2 at 3.17, 2 at 3.25 and 4 at 3.37 Å)", "Mg3": "4 Si (2 at 2.69 and 2 at 2.71 Å), 6 Mg (4 at 3.16 and 2 at 3.25 Å) and 2 Ba at 3.64 Å", "Mg4 and Mg5": "4 Si at 2.73 to 2.90 Å, 5 Mg at 3.13 to 3.37 Å and 3 Ba at 3.61 to 3.76 Å", "Si1": "7 Mg (1 at 2.74, 4 at 2.83 and 2 at 2.90 Å) and 2 Ba at 3.48 Å", "Si2": "5 Mg (1 at 2.59, 2 at 2.71 and 2 at 2.76 Å) and 4 Ba at 3.50 Å", "Si3": "7 Mg (5 at 2.69 to 2.80 and 2 at 3.16 Å) and 2 Ba at 3.45 Å"}, "lowest_mixture_of_other_formulas": [{"formula": "BaMg4Si3", "space_group": "P4/mmm", "share_of_atoms": 0.778, "formation_energy_eV_per_atom": -0.339, "structure_is_from": "the Materials Project"}, {"formula": "BaMgSi", "space_group": "P4/nmm", "share_of_atoms": 0.125, "formation_energy_eV_per_atom": -0.477, "structure_is_from": "the Materials Project"}, {"formula": "Mg", "share_of_atoms": 0.097}], "energy_above_that_mixture_meV_per_atom": -8}, "notes_on_the_results": {"notes": ["The states at the Fermi level are averaged over about 0.1 eV. Its bands overlap so little that this average may be what gives it most of them, so they and the Sommerfeld coefficient are only rough.", "The relaxed crystal is itself among the listed phases, one built by analogy with a form of Sr₅Mg₁₉Si₁₂.", "No moments survive from a start with parallel spins.", "It has no gap, as the valence and conduction bands overlap, by at least 0.08 eV.", "Its bands, in r²SCAN, touch or overlap only slightly, and that functional can close a real gap."]}, "run_times": {"relaxation_and_ground_state": ["The learned potential PET-MAD, first guess at the structure, which DFT may not use (36 atoms): 13 s on 4 vCPUs (AMD EPYC).", "r²SCAN single point, 4 runs (36 atoms): from 18 s (20 k-points, spin-polarised) to 35 s (72 k-points, spin-polarised, light settings) on 16 vCPUs (Intel Xeon), summing to 1.8 min.", "r²SCAN relaxation (36 atoms, 81 k-points, 5 steps): 36 s on 16 vCPUs (Intel Xeon).", "r²SCAN single point with band energies, 3 runs (36 atoms, 81 k-points): from 23 s (bands at 9 k-points) to 1.8 min (bands at 121 k-points) on 16 vCPUs (Intel Xeon), summing to 3.2 min.", "Together these used 91 vCPU-minutes."]}}